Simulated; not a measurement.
{"formula": "NiPd2F9", "space_group": "P321", "property": "magnetocrystalline anisotropy and orbital moments", "method": {"name": "r²SCAN with spin–orbit coupling, by second variation with a local stand-in for r²SCAN's exchange–correlation kernel in the spins' response", "program": "dft", "known_error": "On insulators with first-row d³ or high-spin d⁵ ions in our tests, it missed the measured anisotropy by up to 0.35 meV per magnetic atom."}, "notes": ["The finest k-mesh has 1,152 points, with 171 empty bands and a smearing of 0.1 eV.", "An element's sites are numbered as they come in the structure.", "The remaining notes are on the crystal's structure and ground state.", "r²SCAN+U can choose the wrong magnetic order, or give one to a crystal that really has none."], "caution": "Some of these results are doubtful; see the notes after them.", "values": {"anisotropy_constant_MJ_per_m3": null}, "structure": {"cell": {"a": 5.001, "c": 7.136}, "sites": [["Ni", "1a", 0, 0, 0], ["Pd", "2d", "1/3", "2/3", 0.3355], ["F", "3f", 0.6404, 0, 0.5], ["F", "6g", 0.0436, 0.3317, 0.1761]], "relaxed_in": "r²SCAN+U (U = 2.4 eV on Ni)", "starting_structure": "a calculated one, made by putting other elements into a structure from the Materials Project or the Crystallography Open Database and relaxing it with the learned potential PET-OMat"}, "ground_state": {"method": "r²SCAN+U", "program": "dft", "energy_above_hull_meV_per_atom": 85, "magnetic_order": "ferrimagnetic"}, "notes_on_the_results": {"notes": ["None of the figures below is given as a value, since r²SCAN loses the gap that the crystal has in its ground state.", "Spin–orbit coupling is added to the collinear state by second variation. In r²SCAN the spin moments within atomic spheres are Ni 1.72; Pd −0.33; F2 0.02 and −0.03 μB. This calculation leaves out the U, so its moments and gap differ from the ground state's. The net spin moment gives μ₀M = 0.08 T. The magnetic atoms are taken to be those of Ni.", "The easiest direction comes out as [−0.05 −0.10 1]. Spins along a cost 0.104 meV per magnetic atom more, and along [0.50 1 0.04], the hardest, 0.152. The barrier between the first two is K = 0.108 MJ/m³, to within about 0.009 from the k-points and their smearing. The order has less symmetry than the crystal, and these directions are for one of its domains.", "Orbital moments within atomic spheres, in second variation, with the spins along [−0.05 −0.10 1] and then along a, and positive where parallel to the atom's spin: Ni 0.086 and 0.088; Pd 0.038 and 0.046 μB.", "The remaining notes are on the crystal's structure and ground state.", "A distortion to a lower symmetry strains the crystal by up to 1.4% and shifts atoms by up to 0.07 Å, which is averaged out in the structure that is given.", "The crystal has moments on Pd, which has no U, and in our tests on such compounds so narrow a gap in r²SCAN+U was typically a seventh of HSE06's."]}, "run_times": {"this_property": ["r²SCAN single point with force-theorem magnetic anisotropy, 3 runs (24 atoms, spin-polarised): from 99 s (48 k-points) to 19 min (144 k-points, 1,152-point k-mesh for the non-self-consistent bands) on 16 vCPUs, summing to 25 min.", "pymatgen, Ewald sums of magnetic dipoles: 1 s on 4 vCPUs (AMD EPYC).", "Together these used 6.6 vCPU-hours."]}}